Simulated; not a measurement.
{"title": "The residual resistivity of CoSi2 (fluorite) with C between the sites (begun near sites of Co, with those atoms pushed between the sites instead), 12.1 for each 100 of all its sites", "composition, at.%": {"Co": 29.7, "Si": 59.5, "C": 10.8}, "the perfect crystal": "CoSi2 (fluorite), Fm-3m (225)", "series": ["The residual resistivity of CoSi2 (fluorite) with C between the sites (begun near sites of Co, with those atoms pushed between the sites instead)", "The residual resistivity of CoSi2 (fluorite) with defects, about 12 for each 100 of all the crystal's sites", "The residual resistivity of conductors with C between the sites, about 12 for each 100 of all the crystal's sites"], "method": "The Kubo–Greenwood formula, summed by our own script on the levels and velocities of plane-wave PAW DFT in VASP 6.6.1, in r²SCAN, PBEsol and LDA, all on structures that PBEsol relaxed at 520 eV on 2×2×2 k-points. Each method has one self-consistent run on each cell, on 8 other inequivalent k-points, at 400 eV, with a Gaussian smearing of 0.1 eV and the PBE PAW datasets C, Si and Co. These cells have no spin, since PBEsol, begun with parallel moments, had kept none over 0.15 μB by the end of its relaxation, though its iterations can lose weak ones. A periodic cell conducts perfectly by itself, so each one's conductivity, as a mean over directions, was summed with an added scattering rate η of 0.1 to 0.5 eV (a Lorentzian's half width), and fitted to 1/(ρ + aη) + cη. The result is the cells' mean ρ, and the extrapolation is our own. The atoms are at rest, so it leaves out phonons, as well as grain boundaries, surfaces, spin–orbit coupling and localisation beyond the cell.", "structures found by": "Three supercells of different shapes each had 69 Co and 138 Si sites. In each, 25 C atoms were put at random, but at least 2.45 Å apart, on images of one place. That is the lowest form that we know for a lone one in r²SCAN, in which it has pushed one Co atom out of its site, as the learned potential PET-MAD then relaxed it. Each guest's neighbours began displaced as the lone one's are, some by over 0.6 Å. Each cell was shaken and relaxed on PET-MAD, and PBEsol then relaxed its atoms and its cell. The disorder is frozen in, and wasn't annealed. We didn't calculate whether the crystal would hold so much, or would hold it in this form, so a real film may instead have other defects, clusters or a second phase.", "our tests": "We compared about 680 of our results with about 3 defects for each 100 sites, in PBEsol, with the dilute limit by another method and program, which they needn't match exactly. In hosts with ample carriers, about 530 defects with no spin gave a median of 0.99 times that limit, with four fifths between 0.78 and 1.22 times, and all between 0.3 and 2.5. Another 70 weak scatterers, whose limit is under 5 µΩ·cm, gave 0.8 to 2.3 times, and 34 that were run with spin 0.2 to 1.9. In semimetals and other hosts with few carriers, 46 gave 0.1 to 3.3 times. That leaves out the cases that we call unresolved and ten whose guests lay in another place, and no larger amount was compared. The functionals share these errors, so their spread is no bound on them.", "lab check": "This method narrowly passed its lab check on crystals. r²SCAN (or PBEsol, for three with moments) was off by a factor of 1.32 on average, where our limit for passing is 1.35, against the measured residual resistivities of 21 crystals with 2 to 26% of vacancies or solutes. It gave 0.6 to 1.3 times the measured value, but 3.5 times for one nitride whose perfect crystal is unstable. It put in the right order all ten pairs that differ only in amount, and whose measured values differ by over 20%. None had interstitials or exchanged atoms, and none was of NiAl, TiN, Ru, Mo, Rh or Ir.", "doubts": ["Some of these results are doubtful; see the notes after them."], "results": {"r²SCAN": {"the residual resistivity, in µΩ·cm": 353, "the same from each cell alone, µΩ·cm": [368, 364, 328], "the same from η of 0.2 to 0.6 eV, µΩ·cm": 353, "the same for the perfect crystal, which should give zero, µΩ·cm": 0.3, "states at the Fermi level, per eV and atom": 0.28, "the perfect crystal's states there": 0.31}, "PBEsol": {"the residual resistivity, in µΩ·cm": 324, "the same from each cell alone, µΩ·cm": [329, 332, 311], "the same from η of 0.2 to 0.6 eV, µΩ·cm": 323, "the same for the perfect crystal, which should give zero, µΩ·cm": 0.4, "states at the Fermi level, per eV and atom": 0.31, "the perfect crystal's states there": 0.34}, "LDA": {"the residual resistivity, in µΩ·cm": 321, "the same from each cell alone, µΩ·cm": [325, 328, 309], "the same from η of 0.2 to 0.6 eV, µΩ·cm": 320, "the same for the perfect crystal, which should give zero, µΩ·cm": 0.4, "states at the Fermi level, per eV and atom": 0.31, "the perfect crystal's states there": 0.34}}, "the methods' range, as % of their mean": 10, "the resistivity over the number of defects for each 100 of all the sites, µΩ·cm": {"r²SCAN": 29, "PBEsol": 27, "LDA": 27}, "each element's rough share of the states at the Fermi level within the atoms' spheres, in r²SCAN, %": {"Co": 79, "Si": 17, "C": 4}, "cells with as many guests that began elsewhere (each has its own random arrangements)": {"begun at the place that a learned potential chose": {"r²SCAN": {"their mean energy over these cells', eV for each guest": -0.2, "the residual resistivity, in µΩ·cm": 329}, "PBEsol": {"their mean energy over these cells', eV for each guest": -0.08, "the residual resistivity, in µΩ·cm": 302}, "LDA": {"their mean energy over these cells', eV for each guest": -0.11, "the residual resistivity, in µΩ·cm": 298}}, "begun at the place that a DFT search chose": {"PBEsol": {"their mean energy over these cells', eV for each guest": -0.28, "the residual resistivity, in µΩ·cm": 142}, "r²SCAN": {"their mean energy over these cells', eV for each guest": -0.41, "the residual resistivity, in µΩ·cm": 150}, "LDA": {"their mean energy over these cells', eV for each guest": -0.32, "the residual resistivity, in µΩ·cm": 140}}}, "the relaxed cells, in PBEsol": {"density, g/cm³": 5.01, "the perfect crystal's density, g/cm³": 5.09, "swelling over the perfect crystal with as many sites, % by volume (unsure by 0.5 points or more)": 5.4, "a guest's mean number of host atoms within 1.25 times its distance from the second nearest": {"Si": 4.2, "Co": 0.1}, "the largest principal strain of any cell against the perfect crystal, at equal volumes, % (unsure by up to 2 points)": 3.6, "rms move of the atoms from their sites, Å": 0.98, "shortest and typical distance from an atom of the first element to the nearest of the second, Å": {"C–C": [2.64, 2.94], "C–Co": [2.04, 3.13], "C–Si": [1.8, 1.85], "Co–Co": [2.42, 2.56], "Co–Si": [2.12, 2.24], "Si–Si": [2.31, 2.49]}}, "the first cell": {"vectors, Å": [[5.511, -8.187, 7.872], [-10.639, -7.967, -2.659], [8.472, -8.513, -10.96]], "atoms, Å": [["C", 8.55, -11.37, -7.05], ["C", -2.34, -16.58, -9.63], ["C", 5.92, -9.62, -8.21], ["C", 2.98, -7.5, 4.6], ["C", 3.83, -14.13, 1.25], ["C", 0.82, -5.62, -0.79], ["C", 1.71, -16.14, 2.39], ["C", -5.02, -12.41, -7.85], ["C", 4.44, -19.29, -5.86], ["C", -1.73, -14.08, -4.95], ["C", 0.53, -17.09, -0.57], ["C", 2.96, -13.2, -10.9], ["C", 6.08, -20.05, -3.42], ["C", -5.75, -10.23, -6.0], ["C", -1.67, -16.27, 3.11], ["C", 6.25, -15.27, -0.31], ["C", 0.23, -9.12, 2.43], ["C", 8.87, -16.8, -1.77], ["C", 6.01, -11.61, 4.55], ["C", -1.79, -11.52, -3.34], ["C", 8.65, -13.58, 1.02], ["C", -2.86, -10.3, -7.2], ["C", -2.56, -9.89, 2.6], ["C", 5.05, -10.4, 0.45], ["C", 9.64, -13.84, -5.59], ["Si", 1.54, -15.31, -9.49], ["Si", 4.32, -12.38, -6.88], ["Si", 4.26, -12.52, -9.7], ["Si", 7.14, -10.06, -6.86], ["Si", 6.94, -9.79, -9.73], ["Si", -1.04, -15.19, -9.76], ["Si", 1.88, -17.67, -6.92], ["Si", 4.4, -15.21, -4.19], ["Si", 4.36, -15.15, -6.95], ["Si", 7.14, -12.35, -4.35], ["Si", 7.43, -12.81, -7.18], ["Si", -0.75, -17.86, -7.11], ["Si", -0.94, -17.87, -9.65], ["Si", 1.75, -15.14, -6.89], ["Si", 4.25, -17.94, -4.48], ["Si", 7.27, -15.56, -1.8], ["Si", 7.02, -15.07, -4.24], ["Si", 9.83, -12.66, -1.62], ["Si", 9.95, -12.62, -4.28], ["Si", 1.88, -17.71, -4.18], ["Si", 7.35, -17.99, -1.83], ["Si", 4.32, -6.87, -6.92], ["Si", 9.69, -15.17, -1.58], ["Si", -3.87, -12.54, -9.4], ["Si", 1.92, -20.58, -4.45], ["Si", 4.67, -17.94, -1.64], ["Si", -0.83, -12.22, -9.77], ["Si", 1.75, -9.83, -6.77], ["Si", -1.02, -14.91, -6.59], ["Si", 1.69, -12.43, -4.14], ["Si", 1.78, -12.61, -6.82], ["Si", 4.13, -9.61, -4.12], ["Si", 4.35, -9.8, -6.92], ["Si", -3.49, -15.14, -7.03], ["Si", -3.64, -15.21, -9.49], ["Si", -0.89, -12.43, -6.96], ["Si", 1.78, -15.24, -4.06], ["Si", 4.35, -12.4, -1.39], ["Si", 4.21, -12.25, -4.24], ["Si", 7.16, -9.75, -1.62], ["Si", 6.96, -9.79, -4.24], ["Si", -0.74, -15.3, -3.92], ["Si", 2.1, -18.03, -1.09], ["Si", 4.85, -15.63, 0.92], ["Si", 4.77, -15.0, -1.58], ["Si", 7.08, -12.33, 0.92], ["Si", 6.97, -12.23, -1.52], ["Si", -0.83, -17.79, -1.79], ["Si", -0.9, -17.84, -4.23], ["Si", 1.46, -15.45, -1.09], ["Si", 7.29, -14.84, 1.18], ["Si", -6.41, -11.81, -6.73], ["Si", -0.85, -20.16, -1.35], ["Si", 1.26, -17.5, 1.29], ["Si", -3.4, -12.12, -6.83], ["Si", -1.3, -9.75, -3.87], ["Si", -1.09, -9.84, -6.86], ["Si", 1.6, -6.89, -4.21], ["Si", -0.73, -12.69, -4.27], ["Si", 1.65, -9.57, -1.46], ["Si", 1.65, -9.79, -4.06], ["Si", 4.41, -6.89, -1.51], ["Si", 4.32, -6.89, -4.1], ["Si", -3.54, -11.86, -4.16], ["Si", -1.15, -14.84, -1.47], ["Si", 1.58, -12.08, 1.31], ["Si", 1.64, -12.28, -1.42], ["Si", 3.99, -9.3, 1.51], ["Si", 4.36, -9.62, -1.19], ["Si", -3.84, -14.8, -1.62], ["Si", -3.44, -14.72, -4.2], ["Si", -1.14, -12.16, -1.64], ["Si", 2.06, -14.69, 1.22], ["Si", 4.38, -12.25, 3.84], ["Si", 4.27, -12.21, 1.0], ["Si", 6.65, -9.9, 3.92], ["Si", 6.65, -9.62, 1.08], ["Si", -1.36, -15.12, 1.57], ["Si", 1.69, -4.36, -4.46], ["Si", -6.3, -9.64, -4.34], ["Si", -1.08, -17.34, 0.6], ["Si", -3.98, -6.76, -3.98], ["Si", -3.62, -9.22, -4.01], ["Si", -0.82, -6.56, -1.24], ["Si", -1.01, -6.71, -3.98], ["Si", 1.51, -4.11, -1.84], ["Si", -3.75, -12.05, -1.36], ["Si", -1.15, -9.61, 1.3], ["Si", -0.87, -9.35, -1.27], ["Si", 1.53, -6.74, 0.93], ["Si", 1.85, -6.92, -1.71], ["Si", -6.47, -12.02, -1.47], ["Si", -6.56, -12.29, -4.05], ["Si", -3.49, -9.53, -1.24], ["Si", -1.1, -12.17, 1.16], ["Si", 1.22, -9.61, 3.89], ["Si", 1.55, -9.6, 1.15], ["Si", 4.2, -6.48, 3.61], ["Si", 4.23, -6.72, 1.12], ["Si", -3.97, -12.11, 1.11], ["Si", -0.89, -14.96, 4.11], ["Si", -4.14, -4.14, -1.26], ["Si", 1.5, -12.36, 3.86], ["Si", 4.26, -9.71, 6.39], ["Si", 3.81, -9.15, 4.03], ["Si", -3.96, -14.76, 3.95], ["Si", -3.82, -14.76, 1.26], ["Si", -1.09, -12.23, 3.92], ["Si", -8.75, -9.05, -4.36], ["Si", -6.75, -6.86, -1.4], ["Si", -6.67, -9.44, -1.43], ["Si", 4.58, -15.29, -9.62], ["Si", -3.82, -6.81, -1.13], ["Si", -1.13, -4.22, 1.39], ["Si", -1.34, -3.97, -1.27], ["Si", -9.19, -9.28, -1.63], ["Si", -3.77, -9.24, 1.29], ["Si", 7.2, -15.27, -7.03], ["Si", -1.18, -6.77, 1.51], ["Si", 9.98, -12.69, -7.01], ["Si", 1.3, -4.32, 0.75], ["Si", 1.8, -17.97, -9.64], ["Si", 4.62, -20.71, -6.97], ["Si", 6.94, -18.41, -4.11], ["Si", -1.28, -9.38, 3.85], ["Si", 9.43, -15.2, -4.24], ["Si", 1.28, -6.85, 4.24], ["Si", 1.84, -20.8, -6.96], ["Si", -6.59, -11.96, 1.22], ["Si", 4.63, -17.79, -7.04], ["Si", 7.35, -20.94, -4.46], ["Si", 4.49, -10.07, -9.39], ["Si", 9.69, -18.03, -4.28], ["Si", 2.1, -23.29, -4.5], ["Si", 12.32, -15.44, -4.69], ["Si", 4.7, -20.7, -4.52], ["Si", -0.91, -15.19, -12.28], ["Si", 1.64, -12.51, -9.74], ["Co", 0.41, -16.68, -11.02], ["Co", -5.53, -7.94, 0.11], ["Co", 5.58, -11.08, -11.07], ["Co", 0.71, -19.21, -8.19], ["Co", 3.17, -16.54, -8.32], ["Co", 5.53, -13.7, -8.33], ["Co", -0.14, -2.63, 0.18], ["Co", 0.7, -19.08, -5.64], ["Co", 5.77, -16.44, -5.65], ["Co", 5.92, -13.67, -5.77], ["Co", 5.75, -16.7, -3.13], ["Co", 8.32, -16.76, -5.46], ["Co", 11.16, -14.35, -3.08], ["Co", -2.19, -13.57, -11.01], ["Co", -2.13, -16.74, -5.88], ["Co", 0.36, -13.82, -8.31], ["Co", 2.93, -11.26, -8.26], ["Co", 11.4, -14.17, -0.51], ["Co", 0.44, -16.45, -5.52], ["Co", 3.11, -13.87, -5.45], ["Co", 5.56, -10.96, -5.42], ["Co", 0.41, -19.35, -3.05], ["Co", 3.16, -16.36, -2.36], ["Co", 5.64, -13.47, -3.05], ["Co", 8.67, -11.29, -3.08], ["Co", 0.43, -11.0, -8.17], ["Co", 8.22, -13.75, -2.69], ["Co", 5.38, -8.22, -5.43], ["Co", 2.94, -19.14, -2.77], ["Co", -2.21, -13.66, -8.3], ["Co", 0.41, -11.27, -5.6], ["Co", 2.84, -8.33, -5.61], ["Co", -2.37, -16.42, -2.78], ["Co", 0.54, -13.89, -2.61], ["Co", 2.94, -11.03, -2.68], ["Co", 5.83, -8.17, -2.78], ["Co", 0.43, -13.56, -0.01], ["Co", 3.12, -13.73, -2.82], ["Co", 5.47, -10.83, -2.76], ["Co", 5.54, -13.73, 2.29], ["Co", 8.16, -10.77, 2.28], ["Co", -5.16, -10.72, -2.81], ["Co", 0.1, -8.75, -5.27], ["Co", -4.92, -13.32, -2.9], ["Co", -2.32, -8.0, -2.54], ["Co", 0.28, -8.2, -2.81], ["Co", 3.1, -5.46, -3.01], ["Co", -2.43, -13.44, -0.18], ["Co", 0.19, -10.95, -0.21], ["Co", 2.89, -8.16, -0.12], ["Co", -2.62, -16.03, -0.22], ["Co", 0.14, -13.57, 2.54], ["Co", 2.88, -10.89, 2.69], ["Co", 5.5, -8.14, 2.68], ["Co", 5.65, -8.24, 5.28], ["Co", -7.95, -10.75, -3.03], ["Co", -4.98, -8.14, -2.42], ["Co", -2.51, -5.4, -2.64], ["Co", -5.14, -10.59, -0.05], ["Co", -2.1, -8.03, 0.03], ["Co", -2.5, -5.42, 0.05], ["Co", -5.21, -13.35, 2.58], ["Co", -2.56, -13.23, 2.49], ["Co", 0.4, -5.71, 2.55], ["Co", 2.79, -5.24, 2.31], ["Co", -2.44, -13.68, 5.15], ["Co", -0.09, -10.83, 5.29], ["Co", 2.6, -10.9, 5.21], ["Co", 13.81, -16.72, -3.16]]}, "notes_on_the_results": {"doubts": ["Above about 300 µΩ·cm, localisation and the functionals' too small gaps matter, so the true value may be far higher.", "In the relaxation up to 13% of a cell's atoms on sites moved by over 0.6 Å, so the lattice has partly rebuilt itself, and the name says only how it began.", "A cell changed its shape by 4%, which a film's surroundings might not allow.", "A relaxation stopped early, with forces of up to 0.45 eV/Å and pressures of up to 0.2 GPa."]}, "run_times": ["relaxations with the learned potential PET-MAD, and not DFT, 5 runs (82 to 232 atoms): 24 to 1,889 s each on 4 vCPUs (AMD EPYC).", "PBEsol test for moments, in VASP, 4 runs (207 to 232 atoms): 2,095 to 3,983 s each on 32 vCPUs (AMD EPYC).", "PBEsol relaxation, in VASP, 11 runs (207 to 232 atoms): 954 to 7,279 s each on 32 vCPUs (AMD EPYC, Intel Xeon).", "r²SCAN single point with optical matrix elements, in VASP, 6 runs (207 to 232 atoms): 1,421 to 4,394 s each on 32 vCPUs (AMD EPYC, Intel Xeon).", "PBEsol single point with optical matrix elements, in VASP, 6 runs (207 to 232 atoms): 939 to 5,427 s each on 32 vCPUs (AMD EPYC, Intel Xeon).", "LDA single point with optical matrix elements, in VASP, 6 runs (207 to 232 atoms): 1,078 to 4,247 s each on 32 vCPUs (AMD EPYC)."]}